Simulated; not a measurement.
{"fragment": "Hf(HI)(NH)I", "formula": "HfH2NI2", "face": "HfN(100)", "about": "Part of a network of reactions for the thermal atomic layer deposition of HfN on itself. The slab was cut from the crystal at rev-vdW-DF2's lattice (a = 4.529 Å), and is 6.9 Å thick, with its lowest 50% of atoms held and Hf and N outermost. In rev-vdW-DF2 it had the lowest surface energy of 6 endings with the film's own formula, of 6 low-index faces that aren't polar, each in its smallest cell. In rev-vdW-DF2's tests of this slab with Cl, CO and an adatom, a finer k-mesh than the energies' moved an energy of adsorption by up to 0.02 eV (1.1%), a wider cell (where the site was the same) by 0.01 eV (0.6%), and more held layers by 0.07 eV (3.0%), where the percentages are of those energies' mean size. Its low work function can bring the program's warning of density in the vacuum, but 7.5 Å more vacuum moved the energies of NH₃, NH₂ and Br by at most 0.001 eV (0.1% of their binding). Vibrations are taken on a rigid slab, so by the reduced mass the stretch of a bond to one of its N, other than H's, can be a quarter or more too low.", "method": "Plane-wave PAW DFT. rev-vdW-DF2 made the structures and vibrations, from starts that learned potentials proposed, and r²SCAN+rVV10, optB88-vdW and RPBE are single points on those structures. optB88-vdW is close kin to rev-vdW-DF2, so their agreement shows little, and RPBE has no dispersion, so it binds large fragments too weakly. A star marks what is adsorbed. Each fragment is alone in its cell on a clean face, where a film that grows is crowded and rough. Energies are electronic, with no zero-point energy unless they say so. The slab is Hf40N40, with its lowest 40 atoms held, in a cell of 1.03 nm² by 25 Å, with a dipole correction. Its k-mesh is 2×2 shifted for structures and 3×3 for energies, which are extrapolated from a Gaussian smearing of 0.2 eV. Each energy had a search for lower electronic states. rev-vdW-DF2's also tested for a magnet, and the other methods have spin only where it found one. Free molecules and solids were relaxed in rev-vdW-DF2 too, in cells and meshes of their own, and each method has one cutoff for them and the slab. Atoms count as bonded within 1.22 times the sum of their covalent radii plus 0.1 Å, and hollows of different stacking aren't told apart. Wavenumbers are with the slab held still, so by the reduced mass the stretch of a bond to one of its atoms is too low, by up to about half where that atom is much the lighter.", "search": "The learned potential PET-MAD relaxed 112 starts, which were made by docking it at random sites. It then tried 64 changes to the lowest. Another learned potential relaxed 144 more starts. DFT relaxed 5 of the proposed structures.", "known_errors": ["Against 9 binding energies of H, O and small molecules on Ru, Rh and Ir, derived from measurements, the mean absolute error was 0.33 eV (29% of the mean size) in rev-vdW-DF2, 0.49 (43%) in r²SCAN+rVV10, 0.33 (29%) in optB88-vdW and 0.29 (25%) in RPBE. In rev-vdW-DF2, all of them were too strong. RPBE's error is mostly that of NH₃ and two alkanes, which it binds too weakly or not at all. In rev-vdW-DF2, 7 differences between them of over 0.2 eV (0.61 on average) were 25% off, and 100% had the right sign. So rev-vdW-DF2 missed our pass mark (0.2 eV and 25%, with differences under 50% off and 85% right in sign). Trends between faces are barely tested. No measured case had a halogen, a precursor or a large ligand, or was on Mo or a compound.", "In all 26 whole reactions that were checked against tabulated enthalpies (of metal halides, carbonyls and RuO₄), all four methods put the way from the gaseous precursor to the film too far uphill, by a mean 1.6 to 1.9 eV a molecule (47% to 57% of the mean size). Their spread doesn't show this error, and how it's shared among the steps is unknown.", "A random 75 early fragments were searched again, about three times as hard and from another seed. In rev-vdW-DF2 that found a state over 0.1 eV lower (3% of a mean formation energy) in 6 of them, by at most 0.8 eV. The larger ones among them had had about 50 to 65 starts on PET-MAD, where later ones have 112."], "first_starts_that_became_something_else_on_PET-MAD": {"Hf(NH)I2* + H*": 85, "HfH(NH)I2*": 2, "Hf(NH)I* + HI*": 2, "HfH(NH)I* + I*": 1}, "formation_energy_eV": {"reaction": "Hf(solid) + 2 HI(g) + NH3(g) → Hf(HI)(NH)I* + 1.5 H2(g)", "rev-vdW-DF2": -3.82, "r²SCAN+rVV10": -4.34, "optB88-vdW": -4.18, "RPBE": -2.57, "range": "1.77 eV, 47% of their mean size (0.52 eV without RPBE)", "signs": "agree"}, "in_rev-vdW-DF2": {"bonded": "Hf to 4 Hf and 1 N; I to 1 Hf; N to 1 Hf", "bonds_to_the_slab_Å": {"Hf1–N(s)": [2.13], "Hf1–Hf(s)": [3.07, 3.14, 3.31, 3.32], "I4–Hf(s)": [3.09], "N5–Hf(s)": [2.1]}, "own_bonds_Å": {"Hf1–I2": 2.8, "I2–H3": 1.89, "Hf1–I4": 2.87, "Hf1–N5": 1.97, "N5–H6": 1.02}, "bader_charge_e": -0.62, "bader_charges_e": {"Hf1": 1.6, "I2": -0.3, "H3": -0.22, "I4": -0.63, "N5": -1.43, "H6": 0.36}, "work_function_eV": {"clean": 2.87, "with_it": 3.88}, "d_band_centre_of_the_bonded_atoms_when_clean_eV": 1.44, "largest_move_of_a_slab_atom_Å": 0.22, "wavenumbers_cm-1": "15 29 32 52 70 80 113 153 165 192 301 353 408 469 579 636 1075 3428", "structure_Å": "Hf1 0.00 0.00 2.18; I2 1.98 1.50 3.48; H3 2.47 1.12 5.27; I4 -0.64 -2.68 2.99; N5 -1.77 0.86 2.16; H6 -2.34 1.17 2.95; Hf(s) 1.11 1.94 -0.02; Hf(s) 2.11 -1.17 -0.10; Hf(s) -2.05 0.91 0.07; Hf(s) -0.99 -2.25 -0.05; N(s) 0.01 -0.14 0.05"}, "doubts": ["Some of these results are doubtful; see the notes after them."], "notes_on_the_results": {"doubts": ["In DFT 4 of its 5 starts didn't stay whole, and the lowest of those became Hf(NH)I2* + H*, so this minimum may be a high and short-lived one, whose energy is no guide to how strongly the face binds it."]}, "run_times": ["a search for a fragment's poses with the learned potential PET-MAD (86 atoms): 502 s on 16 vCPUs (Intel Xeon).", "relaxations with a learned potential, and not DFT (86 atoms): 23 s on one shared H100.", "rev-vdW-DF2 relaxation of a slab, 6 runs (80 to 86 atoms): 41 to 1,839 s each on 16 vCPUs (AMD EPYC, Intel Xeon).", "rev-vdW-DF2 single point on a slab, with a search for lower electronic states, 3 runs (80 to 86 atoms): 50 to 777 s each on 16 vCPUs (AMD EPYC, Intel Xeon).", "r²SCAN+rVV10 single point on a slab, with a search for lower electronic states, 2 runs (80 to 86 atoms): 185 to 230 s each on 16 vCPUs (AMD EPYC, Intel Xeon).", "optB88-vdW single point on a slab, with a search for lower electronic states, 2 runs (80 to 86 atoms): 68 to 103 s each on 16 vCPUs (AMD EPYC).", "RPBE single point on a slab, with a search for lower electronic states, 2 runs (80 to 86 atoms): 60 to 95 s each on 16 vCPUs (AMD EPYC).", "rev-vdW-DF2 force constants of an adsorbate by finite differences in the DFT code (86 atoms): 1,749 s on 16 vCPUs (Intel Xeon)."]}